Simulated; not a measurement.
{"formula": "C7H17NO2Si", "space_group": "P2_1", "property": "refractive index and optical absorption", "method": {"name": "r²SCAN+rVV10 by independent particles, moved to HSE06's gap, without excitons, local fields, phonons or spin–orbit coupling", "program": "dft", "known_error": "In our tests on three crystals of molecules or rare-gas atoms the refractive index was 6 to 9% too high, partly because their relaxed cells are denser than the measured ones."}, "notes": ["The onsets rest on HSE06's gap, which is too narrow in such crystals, and leave out excitons, which lower a real edge and so take back much of that error, or reverse it. In our two tests, that gap lay 0.3 and 0.4 eV above the measured edge of absorption.", "Coordinates of k are in the reciprocal axes of the conventional cell.", "The remaining notes are on the crystal's structure and ground state.", "In a crystal of molecules, the gap in r²SCAN+rVV10 was typically 35 to 45% narrower than by G₀W₀ in our tests."], "values": {"refractive_index_at_long_wavelengths": 1.58, "electronic_permittivity": 2.48, "refractive_index_at_589_nm": 1.59, "refractive_index_at_589_nm_by_polarisation": {"at 27° from c": 1.56, "along b": 1.59, "at 39° from a": 1.62}, "birefringence_at_long_wavelengths": 0.052, "birefringence_at_589_nm": 0.055, "abbe_number": 62, "onset_of_direct_absorption_at_1_per_μm_eV": 6.85, "onset_above_band_gap_eV": 0.32, "onset_of_direct_absorption_at_10_per_μm_eV": 7.55, "direct_absorption_at_589_nm_per_μm": 0, "efficiency_of_an_ideal_solar_cell_0.5_μm_thick_by_direct_absorption_percent": 0.0}, "structure": {"cell": {"a": 6.541, "b": 5.828, "c": 12.728, "beta": 101.8}, "sites": [["N", "2a", 0.2165, 0.0026, 0.462], ["H", "2a", -0.0112, 0.4041, 0.1842], ["H", "2a", 0.0554, 0.1265, 0.9121], ["H", "2a", 0.0806, 0.3775, 0.0631], ["H", "2a", 0.1008, 0.5464, 0.7061], ["H", "2a", 0.13, 0.2515, 0.7405], ["H", "2a", 0.1455, 0.9672, 0.5255], ["H", "2a", 0.1775, 0.3503, 0.616], ["H", "2a", 0.1702, 0.1686, 0.4348], ["H", "2a", 0.2329, 0.0201, 0.2446], ["H", "2a", 0.3164, 0.9155, 0.0447], ["H", "2a", 0.377, 1.0015, 0.4882], ["H", "2a", 0.3412, 0.978, 0.7198], ["H", "2a", 0.4472, 0.8994, 0.3325], ["H", "2a", 0.4282, 0.3686, 0.8802], ["H", "2a", 0.4543, 0.6657, 0.023], ["H", "2a", 0.4584, 0.3279, 0.3241], ["H", "2a", 0.4871, 0.7701, 0.8033], ["Si", "2a", 0.3132, 0.6319, 0.1897], ["C", "2a", 0.0577, 0.4978, 0.1257], ["C", "2a", 0.079, 0.3713, 0.675], ["C", "2a", 0.1502, 0.8299, 0.3734], ["C", "2a", 0.1936, 0.5904, 0.4254], ["C", "2a", 0.2866, 0.8643, 0.2902], ["C", "2a", 0.4244, 0.7843, 0.0845], ["C", "2a", 0.498, 0.907, 0.7458], ["O", "2a", 0.0632, 0.4328, 0.3918], ["O", "2a", 0.3558, 0.5689, 0.4957]], "relaxed_in": "r²SCAN+rVV10", "starting_structure": "a measured one from the Crystallography Open Database"}, "ground_state": {"method": "r²SCAN+rVV10", "program": "dft", "energy_above_hull_meV_per_atom": 185, "magnetic_order": "none"}, "notes_on_the_results": {"notes": ["Every transition is moved up by 1.24 eV, which makes the least direct gap 6.56 eV, as in HSE06. The band gap in HSE06 is 6.53 eV, and without phonons nothing is absorbed between the two.", "The transition across r²SCAN+rVV10's least direct gap, at the zone-boundary point k = (0, 0, 0.5), is weak: its Kane energy 2|p|²/m is 0.03 eV, as a mean over polarisations. The first transition at that point whose mean Kane energy is 1 eV or more lies 1.06 eV higher.", "Some polarisation reaches 1 per μm at 6.67 eV, and at 6.87 eV all of them do, a spread of 0.20 eV. The first polarisation lies along b and the last along b, 0° apart. In between, the strongest absorption falls back to 0.84 per μm, at 6.80 eV.", "Up to 14 eV, the mean ε₂, smoothed by 0.1 eV, has peaks of 1.5 at 7.9 eV, 3.4 at 11.9 eV and 3.7 at 13.1 eV."]}, "run_times": {"this_property": ["HSE06 single point with band energies (56 atoms, 12 k-points, bands at 7 k-points): 34 s on 16 vCPUs (AMD EPYC).", "r²SCAN+rVV10 single point with independent-particle optics (56 atoms, 40 k-points, 20-point k-mesh for the optics, 190 bands, k·p interpolation between the k-points): 34 s on 16 vCPUs (AMD EPYC).", "r²SCAN+rVV10 single point with independent-particle optics (56 atoms, 40 k-points, 1 k-point for the optics, 86 empty bands): 26 s on 16 vCPUs (AMD EPYC).", "Together these used 25 vCPU-minutes."]}}